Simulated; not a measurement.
{"formula": "Cu2GaBS4", "space_group": "I-4", "property": "point defect", "of": {"defect": "N on S's site"}, "method": {"name": "HSE06 supercell at one k-point, with the atoms held where r²SCAN left them after a search in PBEsol, and corrected for its size", "program": "VASP 6.6.1, with our DFT code for the band gap and the permittivities, and pydefect 0.10.1 for the correction", "known_error": "Only two deep acceptors' levels were checked, which were 0.06 and 0.13 eV deeper than measured; it binds localised holes less deeply than our study in r²SCAN, by up to 2 eV in the widest gaps."}, "notes": ["Charges from +1 to −1 were calculated, in a supercell of 48 atoms whose images lie 9.5 Å apart. There, at one mean-value k-point, away from Γ, VASP relaxed ten defect structures with PBEsol, and then, with r²SCAN, the best at each charge that the defect held. A relaxation stops, often at its first step in the second functional, once it is predicted to gain under 4 meV more in the first or 8 meV in the second, and that gain is counted. One that runs out of steps may have up to 50 meV left. The size correction (after Kumagai and Oba) uses a static permittivity of 9.4 to 9.7 by axis.", "Only the nearest neighbours are listed, so longer bonds may be left out.", "The remaining notes are on the crystal's structure and ground state.", "r²SCAN puts Cu's and Ag's filled d levels too high, so such a compound's gap is typically 0.6 to 1.1 eV too narrow, and can close."], "caution": "Some of these results are doubtful; see the notes after them.", "structure": {"cell": {"a": 5.138, "c": 9.851}, "sites": [["Cu", "2a", 0, 0, 0], ["Cu", "2c", 0, 0.5, 0.25], ["Ga", "2b", 0, 0, 0.5], ["B", "2d", 0, 0.5, 0.75], ["S", "8g", 0.2185, 0.2778, 0.8627]], "relaxed_in": "r²SCAN", "starting_structure": "a calculated one from the Open Quantum Materials Database"}, "values": {"host_band_gap_eV": 3.08, "stable_charges": [0, -1], "further_charges_may_be_stable": true, "transition_levels": [{"charges": "0/-1", "above_valence_band_eV": 0.49, "below_conduction_band_eV": 2.59}]}, "ground_state": {"method": "r²SCAN", "program": "our DFT code", "energy_above_hull_meV_per_atom": 9, "magnetic_order": "none"}, "notes_on_the_results": {"notes": ["VASP then ran HSE06 on three of the defect's structures and on the perfect cell, with the atoms held. Those are the states that were stable in r²SCAN or might become so, and the hybrid hasn't tested any other charge. The valence-band top is the perfect cell's highest level, moved by r²SCAN's step from its k-point to the true top, and the gap of 3.1 eV is HSE06's by our DFT code.", "As the Fermi level rises through the gap, the defect's charge goes from 0 to −1. (0/−1) lies 0.49 eV above the valence-band top and 2.59 eV below the conduction-band bottom. No positive state was found to be stable in the gap (but no starting structure put a second hole into the first one's distortion).", "Counting from the valence-band top, the study from r²SCAN's energies, in the same gap, has (0/−1) at 0.50 eV. That study's energy at a charge of 0 isn't plain r²SCAN's, whose self-interaction tends to spread a carrier. The trapped hole's energy is taken from its orbital, as calculated in the same structure without that carrier.", "At a charge of −1, it has 1 B at 1.46 Å, 1 Ga at 1.92 Å and 2 Cu at 2.00 Å, where S had 1 B at 1.95 Å, 2 Cu at 2.26 to 2.32 Å and 1 Ga at 2.29 Å. At a charge of 0, with one unpaired electron and 69% of the atoms' spin on two Cu and one N, it has 1 B at 1.49 Å, 1 Ga at 1.94 Å and 2 Cu at 1.99 Å, where S had 1 B at 1.95 Å, 2 Cu at 2.26 to 2.32 Å and 1 Ga at 2.29 Å.", "With self-interaction taken out, the study in r²SCAN traps a hole 0.50 eV from the valence-band top, at a charge of 0. Methods can differ by half an eV or more on such a carrier, even on one structure.", "HSE06 often makes so wide a gap too narrow, by a few tenths of an eV or, in the widest, by over 2 eV, so levels may lie further from one edge or both than is given, and one just inside the true gap may be missed."]}, "run_times": {"this_property": ["Our DFT code, r²SCAN single point (8 atoms, 75 k-points): 9 s on 4 vCPUs (AMD EPYC).", "Our DFT code, HSE06 single point with band energies (8 atoms, 75 k-points, bands at 5 k-points): 46 s on 16 vCPUs (AMD EPYC).", "Our DFT code, r²SCAN single point with band energies (8 atoms, 128 k-points, bands at 4 k-points): 9 s on 4 vCPUs (AMD EPYC).", "Our DFT code, r²SCAN DFPT Γ-point phonons, permittivity and Born charges with their ground state (8 atoms, 128 k-points, further k-points of its own for the field's response): 21 s on 16 vCPUs (AMD EPYC).", "pydefect, finite-size charge corrections, 15 runs: 2 to 4 s each on 4 vCPUs (AMD EPYC), summing to 38 s.", "Its runs, timed or not, include those on the perfect crystal, and the semilocal search for the defect's structures."]}}